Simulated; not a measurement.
{"material": "amorphous Dy₀.₇Al₀.₃O₁.₅ on 4H-SiC", "family": "amorphous insulators on GaN and silicon carbide", "design": {"channel": "4H-SiC", "host": "Dy", "guest": "Al", "share": 0.3, "nitrogen": 0}, "what": "one periodic stack of amorphous Dy₀.₇Al₀.₃O₁.₅ and 4H-SiC(0001), with two interfaces", "formula": "Al12Dy28C120H24O72Si120", "method": "Quenched from the melt with the learned potential PET-MAD, and partly relaxed in r²SCAN (our DFT code) with the channel's inner planes held. The barriers use this stack's line-up, HSE06 edges for the channel, and dielectric-dependent PBE0 edges for the vibrating glass. The channel is two mirrored halves, whose backs are capped with hydrogen and face each other across a gap.", "check_against_measurements": {"summary": "Barriers for holes were compared with 18 photoemission values from three groups, mostly of simple oxides on GaN. A change of insulator within one group's values was 0.63 eV off, against 1.03 eV for predicting no change, but among the metal oxides alone it was hardly better than predicting no change. Barriers for electrons failed the same check (1.6 eV off, no better than no change), and oxynitrides, the interface's own dipole and the other properties are unchecked.", "properties": {"barrier for holes": {"bar": "missed, with an error in a change of 0.63 eV, where 0.5 was allowed and predicting no change gives 1.03", "least_change_taken_as_resolved": "0.65 eV"}}, "failed": {"barrier for electrons": "an error in a change of 1.63 eV, against a bar of 0.50 and 1.60 for predicting no change"}}, "known_limit": "Against 12 measured cases on GaN and SiC, ten of this method's conduction edges were within about 0.8 eV, as often high as low. MgO's was about 3 eV too low, and that of an oxide of Al and Ti 1.5 eV too high. So a change in the barrier for electrons between insulators was no better than predicting none. Where our DFT code holds a lanthanide's 4f shell in the core, it uses pslibrary's PAW files with an added f projector. That projector was set by agreement with VASP, so a repeat in VASP isn't wholly independent.", "caveats": ["The learned potential treated Dy as Y. DFT has Dy with its 4f shell in the core, so the edges leave out any 4f levels.", "By our own rule, a cell is partly crystallised if its cations' strongest Bragg peak is over half a perfect crystal's. Glassy ones have 0.15 to 0.4 of it, and some lie between.", "The hybrid's gaps of these glasses can miss those of real films by about 2 eV either way. Silica's is 9.9 eV against a measured 8.9 (Afanas'ev and Stesmans, 2000), and MgO's barriers on GaN are 2.3 eV for holes and 0.1 for electrons, against a measured 1.2 and 2.8 (Supardan and colleagues, 2019)."], "quench_ps": 13.8, "partly_crystallised": false, "strongest_bragg_peak_of_the_cations": 0.291, "barriers_ev": {"electrons": 0.417, "holes": 2.474}, "r2scan_gap_at_one_k_point_ev": 2.862, "largest_force_left_ev_angstrom": 0.094, "structure_from_learned_potential": {"lattice_angstrom": [[9.228, 5.328, 0.0], [-9.228, 5.328, 0.0], [0.0, 0.0, 45.303]], "sites_fractional": [["Si", 0.0061, 0.5091, 0.6067], ["Si", 0.1684, 0.8454, 0.6046], ["Si", 0.9984, 0.0032, 0.603], ["Si", 0.1687, 0.3348, 0.6044], ["Si", 0.3345, 0.6729, 0.6049], ["Si", 0.3348, 0.1741, 0.6056], ["Si", 0.5002, 0.5031, 0.6064], ["Si", 0.6732, 0.8412, 0.6036], ["Si", 0.4999, 0.0019, 0.6061], ["Si", 0.6703, 0.341, 0.6059], ["Si", 0.8364, 0.6715, 0.6068], ["Si", 0.8358, 0.1739, 0.6042], ["C", 0.169, 0.6749, 0.5916], ["C", 0.3374, 0.0079, 0.5914], ["C", 0.1675, 0.1691, 0.5904], ["C", 0.335, 0.5041, 0.5918], ["C", 0.5028, 0.8373, 0.5913], ["C", 0.5029, 0.3393, 0.5918], ["C", 0.6676, 0.6693, 0.5923], ["C", 0.8352, 0.0077, 0.5897], ["C", 0.6673, 0.1714, 0.5921], ["C", 0.8376, 0.5052, 0.5922], ["C", 0.9988, 0.8365, 0.5907], ["C", 0.0034, 0.34, 0.5919], ["Si", 0.1666, 0.6679, 0.5497], ["Si", 0.3342, 0.0015, 0.5496], ["Si", 0.1669, 0.1669, 0.5491], ["Si", 0.334, 0.5008, 0.5496], ["Si", 0.5003, 0.8341, 0.5495], ["Si", 0.5005, 0.3344, 0.5498], ["Si", 0.6665, 0.6663, 0.5499], ["Si", 0.8335, 0.0013, 0.5486], ["Si", 0.6664, 0.1674, 0.5498], ["Si", 0.8342, 0.501, 0.55], ["Si", 0.9995, 0.8332, 0.5493], ["Si", 0.0005, 0.3346, 0.5496], ["C", 0.1667, 0.5, 0.5356], ["C", 0.3333, 0.8333, 0.5356], ["C", 0.1667, 1.0, 0.5356], ["C", 0.3333, 0.3333, 0.5356], ["C", 0.5, 0.6667, 0.5356], ["C", 0.5, 0.1667, 0.5356], ["C", 0.6667, 0.5, 0.5356], ["C", 0.8333, 0.8333, 0.5356], ["C", 0.6667, 1.0, 0.5356], ["C", 0.8333, 0.3333, 0.5356], ["C", 0.0, 0.6667, 0.5356], ["C", 0.0, 0.1667, 0.5356], ["Si", 0.1667, 0.5, 0.4938], ["Si", 0.3333, 0.8333, 0.4938], ["Si", 0.1667, 1.0, 0.4938], ["Si", 0.3333, 0.3333, 0.4938], ["Si", 0.5, 0.6667, 0.4938], ["Si", 0.5, 0.1667, 0.4938], ["Si", 0.6667, 0.5, 0.4938], ["Si", 0.8333, 0.8333, 0.4938], ["Si", 0.6667, 1.0, 0.4938], ["Si", 0.8333, 0.3333, 0.4938], ["Si", 0.0, 0.6667, 0.4938], ["Si", 0.0, 0.1667, 0.4938], ["C", 0.1667, 0.6667, 0.4798], ["C", 0.3333, 0.0, 0.4798], ["C", 0.1667, 0.1667, 0.4798], ["C", 0.3333, 0.5, 0.4798], ["C", 0.5, 0.8333, 0.4798], ["C", 0.5, 0.3333, 0.4798], ["C", 0.6667, 0.6667, 0.4798], ["C", 0.8333, 0.0, 0.4798], ["C", 0.6667, 0.1667, 0.4798], ["C", 0.8333, 0.5, 0.4798], ["C", 0.0, 0.8333, 0.4798], ["C", 0.0, 0.3333, 0.4798], ["Si", 0.1667, 0.6667, 0.4382], ["Si", 0.3333, 0.0, 0.4382], ["Si", 0.1667, 0.1667, 0.4382], ["Si", 0.3333, 0.5, 0.4382], ["Si", 0.5, 0.8333, 0.4382], ["Si", 0.5, 0.3333, 0.4382], ["Si", 0.6667, 0.6667, 0.4382], ["Si", 0.8333, 0.0, 0.4382], ["Si", 0.6667, 0.1667, 0.4382], ["Si", 0.8333, 0.5, 0.4382], ["Si", 0.0, 0.8333, 0.4382], ["Si", 0.0, 0.3333, 0.4382], ["C", 1.0, 0.5, 0.4244], ["C", 0.1667, 0.8333, 0.4244], ["C", 0.0, 0.0, 0.4244], ["C", 0.1667, 0.3333, 0.4244], ["C", 0.3333, 0.6667, 0.4244], ["C", 0.3333, 0.1667, 0.4244], ["C", 0.5, 0.5, 0.4244], ["C", 0.6667, 0.8333, 0.4244], ["C", 0.5, 1.0, 0.4244], ["C", 0.6667, 0.3333, 0.4244], ["C", 0.8333, 0.6667, 0.4244], ["C", 0.8333, 0.1667, 0.4244], ["Si", 1.0, 0.5, 0.3826], ["Si", 0.1667, 0.8333, 0.3826], ["Si", 0.0, 0.0, 0.3826], ["Si", 0.1667, 0.3333, 0.3826], ["Si", 0.3333, 0.6667, 0.3826], ["Si", 0.3333, 0.1667, 0.3826], ["Si", 0.5, 0.5, 0.3826], ["Si", 0.6667, 0.8333, 0.3826], ["Si", 0.5, 1.0, 0.3826], ["Si", 0.6667, 0.3333, 0.3826], ["Si", 0.8333, 0.6667, 0.3826], ["Si", 0.8333, 0.1667, 0.3826], ["C", 0.1667, 0.6667, 0.3687], ["C", 0.3333, 0.0, 0.3687], ["C", 0.1667, 0.1667, 0.3687], ["C", 0.3333, 0.5, 0.3687], ["C", 0.5, 0.8333, 0.3687], ["C", 0.5, 0.3333, 0.3687], ["C", 0.6667, 0.6667, 0.3687], ["C", 0.8333, 0.0, 0.3687], ["C", 0.6667, 0.1667, 0.3687], ["C", 0.8333, 0.5, 0.3687], ["C", 0.0, 0.8333, 0.3687], ["C", 0.0, 0.3333, 0.3687], ["H", 0.1667, 0.6667, 0.3451], ["H", 0.3333, 0.0, 0.3451], ["H", 0.1667, 0.1667, 0.3451], ["H", 0.3333, 0.5, 0.3451], ["H", 0.5, 0.8333, 0.3451], ["H", 0.5, 0.3333, 0.3451], ["H", 0.6667, 0.6667, 0.3451], ["H", 0.8333, 0.0, 0.3451], ["H", 0.6667, 0.1667, 0.3451], ["H", 0.8333, 0.5, 0.3451], ["H", 0.0, 0.8333, 0.3451], ["H", 0.0, 0.3333, 0.3451], ["Si", 0.001, 0.5013, 0.0008], ["Si", 0.1692, 0.8352, 0.9981], ["Si", 0.0016, 0.0053, 0.998], ["Si", 0.1653, 0.333, 0.0008], ["Si", 0.3329, 0.6667, 0.0021], ["Si", 0.3322, 0.1658, 1.0], ["Si", 0.4972, 0.5015, 0.9992], ["Si", 0.6673, 0.8329, 0.0004], ["Si", 0.5034, 0.0017, 0.001], ["Si", 0.6647, 0.3326, 0.0005], ["Si", 0.8331, 0.6644, 0.0002], ["Si", 0.8317, 0.1683, 0.9992], ["C", 0.1664, 0.6681, 0.0141], ["C", 0.3346, 0.0001, 0.0137], ["C", 0.1663, 0.1676, 0.0137], ["C", 0.3323, 0.4995, 0.0145], ["C", 0.5004, 0.8332, 0.0142], ["C", 0.4997, 0.3359, 0.0132], ["C", 0.6661, 0.6654, 0.0138], ["C", 0.8335, 0.0018, 0.013], ["C", 0.6672, 0.1686, 0.0145], ["C", 0.8332, 0.4985, 0.0138], ["C", 0.0009, 0.8357, 0.0122], ["C", 0.999, 0.3334, 0.0139], ["Si", 0.1664, 0.6672, 0.0557], ["Si", 0.3332, 0.9998, 0.0554], ["Si", 0.1663, 0.1665, 0.0554], ["Si", 0.3332, 0.4997, 0.056], ["Si", 0.5001, 0.8335, 0.0559], ["Si", 0.5, 0.3341, 0.0553], ["Si", 0.6665, 0.6663, 0.0555], ["Si", 0.8337, 0.0005, 0.0551], ["Si", 0.6669, 0.1671, 0.0558], ["Si", 0.8333, 0.4996, 0.0557], ["Si", 0.0004, 0.8343, 0.0547], ["Si", 0.9996, 0.3331, 0.0556], ["C", 0.1667, 0.5, 0.0694], ["C", 0.3333, 0.8333, 0.0694], ["C", 0.1667, 1.0, 0.0694], ["C", 0.3333, 0.3333, 0.0694], ["C", 0.5, 0.6667, 0.0694], ["C", 0.5, 0.1667, 0.0694], ["C", 0.6667, 0.5, 0.0694], ["C", 0.8333, 0.8333, 0.0694], ["C", 0.6667, 1.0, 0.0694], ["C", 0.8333, 0.3333, 0.0694], ["C", 0.0, 0.6667, 0.0694], ["C", 0.0, 0.1667, 0.0694], ["Si", 0.1667, 0.5, 0.1112], ["Si", 0.3333, 0.8333, 0.1112], ["Si", 0.1667, 1.0, 0.1112], ["Si", 0.3333, 0.3333, 0.1112], ["Si", 0.5, 0.6667, 0.1112], ["Si", 0.5, 0.1667, 0.1112], ["Si", 0.6667, 0.5, 0.1112], ["Si", 0.8333, 0.8333, 0.1112], ["Si", 0.6667, 1.0, 0.1112], ["Si", 0.8333, 0.3333, 0.1112], ["Si", 0.0, 0.6667, 0.1112], ["Si", 0.0, 0.1667, 0.1112], ["C", 0.1667, 0.6667, 0.1251], ["C", 0.3333, 0.0, 0.1251], ["C", 0.1667, 0.1667, 0.1251], ["C", 0.3333, 0.5, 0.1251], ["C", 0.5, 0.8333, 0.1251], ["C", 0.5, 0.3333, 0.1251], ["C", 0.6667, 0.6667, 0.1251], ["C", 0.8333, 0.0, 0.1251], ["C", 0.6667, 0.1667, 0.1251], ["C", 0.8333, 0.5, 0.1251], ["C", 0.0, 0.8333, 0.1251], ["C", 0.0, 0.3333, 0.1251], ["Si", 0.1667, 0.6667, 0.1667], ["Si", 0.3333, 0.0, 0.1667], ["Si", 0.1667, 0.1667, 0.1667], ["Si", 0.3333, 0.5, 0.1667], ["Si", 0.5, 0.8333, 0.1667], ["Si", 0.5, 0.3333, 0.1667], ["Si", 0.6667, 0.6667, 0.1667], ["Si", 0.8333, 0.0, 0.1667], ["Si", 0.6667, 0.1667, 0.1667], ["Si", 0.8333, 0.5, 0.1667], ["Si", 0.0, 0.8333, 0.1667], ["Si", 0.0, 0.3333, 0.1667], ["C", 1.0, 0.5, 0.1805], ["C", 0.1667, 0.8333, 0.1805], ["C", 0.0, 0.0, 0.1805], ["C", 0.1667, 0.3333, 0.1805], ["C", 0.3333, 0.6667, 0.1805], ["C", 0.3333, 0.1667, 0.1805], ["C", 0.5, 0.5, 0.1805], ["C", 0.6667, 0.8333, 0.1805], ["C", 0.5, 1.0, 0.1805], ["C", 0.6667, 0.3333, 0.1805], ["C", 0.8333, 0.6667, 0.1805], ["C", 0.8333, 0.1667, 0.1805], ["Si", 1.0, 0.5, 0.2223], ["Si", 0.1667, 0.8333, 0.2223], ["Si", 0.0, 0.0, 0.2223], ["Si", 0.1667, 0.3333, 0.2223], ["Si", 0.3333, 0.6667, 0.2223], ["Si", 0.3333, 0.1667, 0.2223], ["Si", 0.5, 0.5, 0.2223], ["Si", 0.6667, 0.8333, 0.2223], ["Si", 0.5, 1.0, 0.2223], ["Si", 0.6667, 0.3333, 0.2223], ["Si", 0.8333, 0.6667, 0.2223], ["Si", 0.8333, 0.1667, 0.2223], ["C", 0.1667, 0.6667, 0.2362], ["C", 0.3333, 0.0, 0.2362], ["C", 0.1667, 0.1667, 0.2362], ["C", 0.3333, 0.5, 0.2362], ["C", 0.5, 0.8333, 0.2362], ["C", 0.5, 0.3333, 0.2362], ["C", 0.6667, 0.6667, 0.2362], ["C", 0.8333, 0.0, 0.2362], ["C", 0.6667, 0.1667, 0.2362], ["C", 0.8333, 0.5, 0.2362], ["C", 0.0, 0.8333, 0.2362], ["C", 0.0, 0.3333, 0.2362], ["H", 0.1667, 0.6667, 0.2599], ["H", 0.3333, 0.0, 0.2599], ["H", 0.1667, 0.1667, 0.2599], ["H", 0.3333, 0.5, 0.2599], ["H", 0.5, 0.8333, 0.2599], ["H", 0.5, 0.3333, 0.2599], ["H", 0.6667, 0.6667, 0.2599], ["H", 0.8333, 0.0, 0.2599], ["H", 0.6667, 0.1667, 0.2599], ["H", 0.8333, 0.5, 0.2599], ["H", 0.0, 0.8333, 0.2599], ["H", 0.0, 0.3333, 0.2599], ["Al", 0.9877, 0.3303, 0.8449], ["O", 0.8323, 0.6669, 0.6426], ["O", 0.1069, 0.518, 0.8515], ["O", 0.1671, 0.8682, 0.6402], ["O", 0.1555, 0.7836, 0.8231], ["Al", 0.3264, 0.3614, 0.6646], ["Dy", 0.1942, 0.6244, 0.8005], ["O", 0.1821, 0.8331, 0.9625], ["O", 0.4445, 0.0016, 0.8004], ["O", 0.8495, 0.66, 0.8429], ["O", 0.2464, 0.2449, 0.9004], ["O", 0.5905, 0.6409, 0.6963], ["Dy", 0.3864, 0.9421, 0.8478], ["O", 0.9087, 0.6828, 0.9037], ["O", 0.6338, 0.5987, 0.791], ["Dy", 0.8343, 0.4903, 0.9311], ["Dy", 0.039, 0.711, 0.7359], ["O", 0.8435, 0.3369, 0.8291], ["O", 0.9871, 0.8157, 0.7766], ["O", 0.8388, 0.9975, 0.911], ["O", 0.6312, 0.3972, 0.8977], ["O", 0.6379, 0.6639, 0.9174], ["Dy", 0.0323, 0.2051, 0.9225], ["Dy", 0.2877, 0.5757, 0.7303], ["O", 0.2401, 0.7752, 0.7629], ["Dy", 0.0415, 0.3681, 0.6749], ["O", 0.8428, 0.2803, 0.7026], ["O", 0.673, 0.3465, 0.6424], ["O", 0.1428, 0.4602, 0.9124], ["O", 0.3351, 0.682, 0.641], ["O", 0.8361, 0.8969, 0.739], ["Al", 0.6624, 0.1669, 0.9445], ["Dy", 0.8361, 0.089, 0.7239], ["Dy", 0.1901, 0.728, 0.6714], ["O", 0.9848, 0.1198, 0.6873], ["Dy", 0.4339, 0.3075, 0.9301], ["O", 0.9629, 0.5263, 0.771], ["Dy", 0.6538, 0.6719, 0.7404], ["O", 0.7707, 0.2636, 0.9124], ["O", 0.8394, 0.1736, 0.6416], ["Al", 0.5186, 0.6799, 0.9421], ["O", 0.3574, 0.3109, 0.8025], ["Al", 0.1884, 0.2932, 0.7907], ["O", 0.4548, 0.5152, 0.8588], ["O", 0.0904, 0.1108, 0.777], ["Al", 0.7517, 0.0099, 0.8791], ["O", 0.6592, 0.8175, 0.9644], ["O", 0.0908, 0.5622, 0.7086], ["Al", 0.8431, 0.0211, 0.6592], ["Al", 0.424, 0.2512, 0.7237], ["Al", 0.9302, 0.9431, 0.7716], ["O", 0.5252, 0.0084, 0.9649], ["Dy", 0.8436, 0.5914, 0.7995], ["O", 0.694, 0.9867, 0.6876], ["Dy", 0.7766, 0.3712, 0.7386], ["O", 0.4997, 0.196, 0.8539], ["O", 0.5059, 0.7518, 0.7629], ["O", 0.0142, 0.5067, 0.9638], ["O", 0.3256, 0.19, 0.6414], ["O", 0.483, 0.5075, 0.9625], ["Al", 0.5136, 0.4112, 0.7818], ["O", 0.7991, 0.5824, 0.7238], ["Dy", 0.3203, 0.6047, 0.8773], ["Dy", 0.1467, 0.0316, 0.6726], ["Dy", 0.6601, 0.1917, 0.8046], ["O", 0.6973, 0.8624, 0.6397], ["Dy", 0.5928, 0.7627, 0.8126], ["O", 0.1808, 0.0464, 0.8359], ["Dy", 0.6903, 0.5263, 0.6751], ["O", 0.9807, 0.001, 0.639], ["O", 0.8211, 0.1759, 0.9632], ["O", 0.5903, 0.2929, 0.705], ["Dy", 0.6446, 0.1697, 0.6712], ["O", 0.9225, 0.1697, 0.8672], ["O", 0.1593, 0.3456, 0.9641], ["O", 0.4996, 0.9955, 0.6423], ["O", 0.1744, 0.3294, 0.6407], ["O", 0.8148, 0.9393, 0.7995], ["O", 0.7344, 0.8652, 0.856], ["O", 0.3292, 0.1665, 0.9647], ["Dy", 0.518, 0.7633, 0.6718], ["O", 0.255, 0.811, 0.8853], ["Dy", 0.8531, 0.825, 0.9344], ["O", 0.3954, 0.7378, 0.8331], ["Dy", 0.6788, 0.6073, 0.8755], ["O", 0.829, 0.6474, 0.9644], ["O", 0.6623, 0.3232, 0.9634], ["Dy", 0.0426, 0.6846, 0.8648], ["O", 0.4714, 0.4136, 0.7448], ["O", 0.6528, 0.3669, 0.7835], ["O", 0.6118, 0.0466, 0.8712], ["O", 0.4898, 0.4934, 0.644], ["O", 0.0233, 0.5175, 0.6431], ["Al", 0.1701, 0.5064, 0.9491], ["Dy", 0.3387, 0.2687, 0.8535], ["O", 0.3858, 0.7939, 0.7059], ["Dy", 0.3502, 0.8854, 0.9302], ["O", 0.1269, 0.8573, 0.6995], ["Dy", 0.458, 0.9343, 0.7489], ["O", 0.209, 0.4479, 0.7729], ["O", 0.4946, 0.123, 0.9183], ["O", 0.3706, 0.0973, 0.7469], ["O", 0.3108, 0.2392, 0.6945], ["O", 0.7002, 0.1368, 0.7579], ["O", 0.3298, 0.6549, 0.9651], ["Al", 0.613, 0.2141, 0.8867], ["O", 0.0002, 0.0187, 0.9619], ["Dy", 0.9677, 0.0271, 0.8362], ["Dy", 0.2268, 0.9833, 0.7896], ["O", 0.4352, 0.7392, 0.9156], ["O", 0.2762, 0.4672, 0.6893], ["O", 0.099, 0.275, 0.8249]]}, "structure_after_r2scan": {"lattice_angstrom": [[9.228, 5.328, 0.0], [-9.228, 5.328, 0.0], [0.0, 0.0, 45.303]], "sites_fractional": [["Si", 0.005, 0.5057, 0.6068], ["Si", 0.1669, 0.8415, 0.6046], ["Si", 0.9975, 0.9998, 0.6029], ["Si", 0.1677, 0.3318, 0.6043], ["Si", 0.3343, 0.6696, 0.6048], ["Si", 0.3327, 0.1704, 0.6053], ["Si", 0.4992, 0.4996, 0.6062], ["Si", 0.6719, 0.8383, 0.6035], ["Si", 0.4981, 0.9985, 0.6062], ["Si", 0.6688, 0.3365, 0.6059], ["Si", 0.8342, 0.6677, 0.6068], ["Si", 0.835, 0.1703, 0.6042], ["C", 0.1682, 0.6719, 0.5918], ["C", 0.3357, 0.0047, 0.5914], ["C", 0.1659, 0.1662, 0.5902], ["C", 0.334, 0.5012, 0.5917], ["C", 0.5019, 0.8348, 0.5912], ["C", 0.5018, 0.3359, 0.5918], ["C", 0.6664, 0.6668, 0.5922], ["C", 0.8345, 0.0049, 0.5896], ["C", 0.6664, 0.168, 0.5922], ["C", 0.8363, 0.5019, 0.5923], ["C", 0.9976, 0.8332, 0.5908], ["C", 0.0022, 0.3371, 0.5919], ["Si", 0.1665, 0.6675, 0.5498], ["Si", 0.334, 0.001, 0.5497], ["Si", 0.1665, 0.1663, 0.549], ["Si", 0.3338, 0.5002, 0.5496], ["Si", 0.5001, 0.8336, 0.5495], ["Si", 0.5004, 0.3338, 0.5498], ["Si", 0.6662, 0.6659, 0.5499], ["Si", 0.8335, 0.0011, 0.5486], ["Si", 0.6662, 0.1667, 0.5498], ["Si", 0.8342, 0.5004, 0.5501], ["Si", 0.9992, 0.8326, 0.5493], ["Si", 0.0003, 0.3341, 0.5497], ["C", 0.1667, 0.5, 0.5356], ["C", 0.3333, 0.8333, 0.5356], ["C", 0.1667, 1.0, 0.5356], ["C", 0.3333, 0.3333, 0.5356], ["C", 0.5, 0.6667, 0.5356], ["C", 0.5, 0.1667, 0.5356], ["C", 0.6667, 0.5, 0.5356], ["C", 0.8333, 0.8333, 0.5356], ["C", 0.6667, 1.0, 0.5356], ["C", 0.8333, 0.3333, 0.5356], ["C", 0.0, 0.6667, 0.5356], ["C", 0.0, 0.1667, 0.5356], ["Si", 0.1667, 0.5, 0.4938], ["Si", 0.3333, 0.8333, 0.4938], ["Si", 0.1667, 1.0, 0.4938], ["Si", 0.3333, 0.3333, 0.4938], ["Si", 0.5, 0.6667, 0.4938], ["Si", 0.5, 0.1667, 0.4938], ["Si", 0.6667, 0.5, 0.4938], ["Si", 0.8333, 0.8333, 0.4938], ["Si", 0.6667, 1.0, 0.4938], ["Si", 0.8333, 0.3333, 0.4938], ["Si", 0.0, 0.6667, 0.4938], ["Si", 0.0, 0.1667, 0.4938], ["C", 0.1667, 0.6667, 0.4798], ["C", 0.3333, 0.0, 0.4798], ["C", 0.1667, 0.1667, 0.4798], ["C", 0.3333, 0.5, 0.4798], ["C", 0.5, 0.8333, 0.4798], ["C", 0.5, 0.3333, 0.4798], ["C", 0.6667, 0.6667, 0.4798], ["C", 0.8333, 0.0, 0.4798], ["C", 0.6667, 0.1667, 0.4798], ["C", 0.8333, 0.5, 0.4798], ["C", 0.0, 0.8333, 0.4798], ["C", 0.0, 0.3333, 0.4798], ["Si", 0.1667, 0.6667, 0.4382], ["Si", 0.3333, 0.0, 0.4382], ["Si", 0.1667, 0.1667, 0.4382], ["Si", 0.3333, 0.5, 0.4382], ["Si", 0.5, 0.8333, 0.4382], ["Si", 0.5, 0.3333, 0.4382], ["Si", 0.6667, 0.6667, 0.4382], ["Si", 0.8333, 0.0, 0.4382], ["Si", 0.6667, 0.1667, 0.4382], ["Si", 0.8333, 0.5, 0.4382], ["Si", 0.0, 0.8333, 0.4382], ["Si", 0.0, 0.3333, 0.4382], ["C", 1.0, 0.5, 0.4244], ["C", 0.1667, 0.8333, 0.4244], ["C", 0.0, 0.0, 0.4244], ["C", 0.1667, 0.3333, 0.4244], ["C", 0.3333, 0.6667, 0.4244], ["C", 0.3333, 0.1667, 0.4244], ["C", 0.5, 0.5, 0.4244], ["C", 0.6667, 0.8333, 0.4244], ["C", 0.5, 1.0, 0.4244], ["C", 0.6667, 0.3333, 0.4244], ["C", 0.8333, 0.6667, 0.4244], ["C", 0.8333, 0.1667, 0.4244], ["Si", 1.0, 0.5, 0.3826], ["Si", 0.1667, 0.8333, 0.3826], ["Si", 0.0, 0.0, 0.3826], ["Si", 0.1667, 0.3333, 0.3826], ["Si", 0.3333, 0.6667, 0.3826], ["Si", 0.3333, 0.1667, 0.3826], ["Si", 0.5, 0.5, 0.3826], ["Si", 0.6667, 0.8333, 0.3826], ["Si", 0.5, 1.0, 0.3826], ["Si", 0.6667, 0.3333, 0.3826], ["Si", 0.8333, 0.6667, 0.3826], ["Si", 0.8333, 0.1667, 0.3826], ["C", 0.1667, 0.6667, 0.3687], ["C", 0.3333, 0.0, 0.3687], ["C", 0.1667, 0.1667, 0.3687], ["C", 0.3333, 0.5, 0.3687], ["C", 0.5, 0.8333, 0.3687], ["C", 0.5, 0.3333, 0.3687], ["C", 0.6667, 0.6667, 0.3687], ["C", 0.8333, 0.0, 0.3687], ["C", 0.6667, 0.1667, 0.3687], ["C", 0.8333, 0.5, 0.3687], ["C", 0.0, 0.8333, 0.3687], ["C", 0.0, 0.3333, 0.3687], ["H", 0.1667, 0.6667, 0.3451], ["H", 0.3333, 0.0, 0.3451], ["H", 0.1667, 0.1667, 0.3451], ["H", 0.3333, 0.5, 0.3451], ["H", 0.5, 0.8333, 0.3451], ["H", 0.5, 0.3333, 0.3451], ["H", 0.6667, 0.6667, 0.3451], ["H", 0.8333, 0.0, 0.3451], ["H", 0.6667, 0.1667, 0.3451], ["H", 0.8333, 0.5, 0.3451], ["H", 0.0, 0.8333, 0.3451], ["H", 0.0, 0.3333, 0.3451], ["Si", 0.9997, 0.4978, 0.0007], ["Si", 0.1681, 0.8318, 0.9978], ["Si", 0.0007, 0.0024, 0.9979], ["Si", 0.1643, 0.3299, 0.0008], ["Si", 0.3307, 0.6638, 0.0017], ["Si", 0.3307, 0.162, 0.9996], ["Si", 0.4958, 0.4981, 0.9991], ["Si", 0.6669, 0.8295, 1.0], ["Si", 0.5021, 0.9979, 0.0008], ["Si", 0.6627, 0.3285, 0.0002], ["Si", 0.8316, 0.6603, 0.0], ["Si", 0.8306, 0.1647, 0.9991], ["C", 0.1648, 0.6653, 0.014], ["C", 0.3335, 0.997, 0.0134], ["C", 0.1656, 0.1648, 0.0136], ["C", 0.3312, 0.4973, 0.0142], ["C", 0.4995, 0.8298, 0.0138], ["C", 0.4982, 0.3324, 0.0129], ["C", 0.6652, 0.6623, 0.0136], ["C", 0.8324, 0.9987, 0.0128], ["C", 0.6658, 0.1653, 0.0143], ["C", 0.8316, 0.4947, 0.0136], ["C", 0.9997, 0.8326, 0.0118], ["C", 0.9979, 0.3303, 0.0138], ["Si", 0.1662, 0.6667, 0.0556], ["Si", 0.3331, 0.9992, 0.0552], ["Si", 0.1661, 0.166, 0.0553], ["Si", 0.333, 0.4992, 0.0558], ["Si", 0.4999, 0.8327, 0.0556], ["Si", 0.4998, 0.3334, 0.0552], ["Si", 0.6663, 0.6657, 0.0554], ["Si", 0.8333, 0.9998, 0.055], ["Si", 0.6666, 0.1666, 0.0557], ["Si", 0.833, 0.4987, 0.0556], ["Si", 0.0002, 0.8337, 0.0545], ["Si", 0.9993, 0.3324, 0.0555], ["C", 0.1667, 0.5, 0.0694], ["C", 0.3333, 0.8333, 0.0694], ["C", 0.1667, 1.0, 0.0694], ["C", 0.3333, 0.3333, 0.0694], ["C", 0.5, 0.6667, 0.0694], ["C", 0.5, 0.1667, 0.0694], ["C", 0.6667, 0.5, 0.0694], ["C", 0.8333, 0.8333, 0.0694], ["C", 0.6667, 1.0, 0.0694], ["C", 0.8333, 0.3333, 0.0694], ["C", 0.0, 0.6667, 0.0694], ["C", 0.0, 0.1667, 0.0694], ["Si", 0.1667, 0.5, 0.1112], ["Si", 0.3333, 0.8333, 0.1112], ["Si", 0.1667, 1.0, 0.1112], ["Si", 0.3333, 0.3333, 0.1112], ["Si", 0.5, 0.6667, 0.1112], ["Si", 0.5, 0.1667, 0.1112], ["Si", 0.6667, 0.5, 0.1112], ["Si", 0.8333, 0.8333, 0.1112], ["Si", 0.6667, 1.0, 0.1112], ["Si", 0.8333, 0.3333, 0.1112], ["Si", 0.0, 0.6667, 0.1112], ["Si", 0.0, 0.1667, 0.1112], ["C", 0.1667, 0.6667, 0.1251], ["C", 0.3333, 0.0, 0.1251], ["C", 0.1667, 0.1667, 0.1251], ["C", 0.3333, 0.5, 0.1251], ["C", 0.5, 0.8333, 0.1251], ["C", 0.5, 0.3333, 0.1251], ["C", 0.6667, 0.6667, 0.1251], ["C", 0.8333, 0.0, 0.1251], ["C", 0.6667, 0.1667, 0.1251], ["C", 0.8333, 0.5, 0.1251], ["C", 0.0, 0.8333, 0.1251], ["C", 0.0, 0.3333, 0.1251], ["Si", 0.1667, 0.6667, 0.1667], ["Si", 0.3333, 0.0, 0.1667], ["Si", 0.1667, 0.1667, 0.1667], ["Si", 0.3333, 0.5, 0.1667], ["Si", 0.5, 0.8333, 0.1667], ["Si", 0.5, 0.3333, 0.1667], ["Si", 0.6667, 0.6667, 0.1667], ["Si", 0.8333, 0.0, 0.1667], ["Si", 0.6667, 0.1667, 0.1667], ["Si", 0.8333, 0.5, 0.1667], ["Si", 0.0, 0.8333, 0.1667], ["Si", 0.0, 0.3333, 0.1667], ["C", 1.0, 0.5, 0.1805], ["C", 0.1667, 0.8333, 0.1805], ["C", 0.0, 0.0, 0.1805], ["C", 0.1667, 0.3333, 0.1805], ["C", 0.3333, 0.6667, 0.1805], ["C", 0.3333, 0.1667, 0.1805], ["C", 0.5, 0.5, 0.1805], ["C", 0.6667, 0.8333, 0.1805], ["C", 0.5, 1.0, 0.1805], ["C", 0.6667, 0.3333, 0.1805], ["C", 0.8333, 0.6667, 0.1805], ["C", 0.8333, 0.1667, 0.1805], ["Si", 1.0, 0.5, 0.2223], ["Si", 0.1667, 0.8333, 0.2223], ["Si", 0.0, 0.0, 0.2223], ["Si", 0.1667, 0.3333, 0.2223], ["Si", 0.3333, 0.6667, 0.2223], ["Si", 0.3333, 0.1667, 0.2223], ["Si", 0.5, 0.5, 0.2223], ["Si", 0.6667, 0.8333, 0.2223], ["Si", 0.5, 1.0, 0.2223], ["Si", 0.6667, 0.3333, 0.2223], ["Si", 0.8333, 0.6667, 0.2223], ["Si", 0.8333, 0.1667, 0.2223], ["C", 0.1667, 0.6667, 0.2362], ["C", 0.3333, 0.0, 0.2362], ["C", 0.1667, 0.1667, 0.2362], ["C", 0.3333, 0.5, 0.2362], ["C", 0.5, 0.8333, 0.2362], ["C", 0.5, 0.3333, 0.2362], ["C", 0.6667, 0.6667, 0.2362], ["C", 0.8333, 0.0, 0.2362], ["C", 0.6667, 0.1667, 0.2362], ["C", 0.8333, 0.5, 0.2362], ["C", 0.0, 0.8333, 0.2362], ["C", 0.0, 0.3333, 0.2362], ["H", 0.1667, 0.6667, 0.2599], ["H", 0.3333, 0.0, 0.2599], ["H", 0.1667, 0.1667, 0.2599], ["H", 0.3333, 0.5, 0.2599], ["H", 0.5, 0.8333, 0.2599], ["H", 0.5, 0.3333, 0.2599], ["H", 0.6667, 0.6667, 0.2599], ["H", 0.8333, 0.0, 0.2599], ["H", 0.6667, 0.1667, 0.2599], ["H", 0.8333, 0.5, 0.2599], ["H", 0.0, 0.8333, 0.2599], ["H", 0.0, 0.3333, 0.2599], ["Al", 0.9895, 0.3158, 0.8428], ["O", 0.8272, 0.6605, 0.6426], ["O", 0.1163, 0.5009, 0.8499], ["O", 0.1656, 0.8613, 0.6403], ["O", 0.1556, 0.7652, 0.8232], ["Al", 0.3257, 0.3499, 0.6639], ["Dy", 0.2033, 0.6143, 0.8001], ["O", 0.181, 0.8284, 0.962], ["O", 0.4457, 0.9867, 0.8003], ["O", 0.8567, 0.6505, 0.843], ["O", 0.249, 0.2356, 0.9], ["O", 0.5906, 0.6301, 0.697], ["Dy", 0.3845, 0.9281, 0.8478], ["O", 0.9146, 0.6731, 0.9032], ["O", 0.6376, 0.5862, 0.7911], ["Dy", 0.8338, 0.4824, 0.9314], ["Dy", 0.0405, 0.6987, 0.7355], ["O", 0.8516, 0.3388, 0.8279], ["O", 0.9868, 0.7994, 0.7764], ["O", 0.8473, 0.9901, 0.91], ["O", 0.6302, 0.386, 0.8965], ["O", 0.6494, 0.6551, 0.9176], ["Dy", 0.0366, 0.1975, 0.9235], ["Dy", 0.2934, 0.5661, 0.7296], ["O", 0.242, 0.7677, 0.7633], ["Dy", 0.0437, 0.3631, 0.6749], ["O", 0.8454, 0.2716, 0.7029], ["O", 0.6715, 0.3377, 0.6425], ["O", 0.1415, 0.4546, 0.9121], ["O", 0.3374, 0.6767, 0.6409], ["O", 0.8397, 0.8855, 0.7385], ["Al", 0.661, 0.1594, 0.9443], ["Dy", 0.838, 0.079, 0.7242], ["Dy", 0.1942, 0.7221, 0.6712], ["O", 0.9856, 0.1133, 0.6872], ["Dy", 0.4372, 0.2994, 0.9301], ["O", 0.9654, 0.5128, 0.7698], ["Dy", 0.6591, 0.6609, 0.7407], ["O", 0.7698, 0.2548, 0.9121], ["O", 0.8391, 0.1683, 0.6417], ["Al", 0.5296, 0.6722, 0.9415], ["O", 0.3595, 0.2995, 0.8026], ["Al", 0.1905, 0.2779, 0.7895], ["O", 0.4588, 0.5043, 0.8585], ["O", 0.0983, 0.0965, 0.775], ["Al", 0.7545, 0.9986, 0.8786], ["O", 0.6633, 0.8126, 0.9638], ["O", 0.0972, 0.5546, 0.7082], ["Al", 0.8434, 0.0158, 0.6592], ["Al", 0.4234, 0.2385, 0.7237], ["Al", 0.9349, 0.9306, 0.7711], ["O", 0.5238, 0.002, 0.9646], ["Dy", 0.8479, 0.5752, 0.7999], ["O", 0.6963, 0.9778, 0.6879], ["Dy", 0.7757, 0.3579, 0.7389], ["O", 0.5082, 0.1863, 0.8523], ["O", 0.508, 0.7395, 0.763], ["O", 0.0113, 0.4994, 0.9636], ["O", 0.3216, 0.1847, 0.6412], ["O", 0.4826, 0.5018, 0.9621], ["Al", 0.5155, 0.3994, 0.7819], ["O", 0.8012, 0.5699, 0.7227], ["Dy", 0.3246, 0.5938, 0.8771], ["Dy", 0.1451, 0.0225, 0.6726], ["Dy", 0.6598, 0.1799, 0.8056], ["O", 0.6958, 0.8594, 0.6395], ["Dy", 0.5986, 0.7531, 0.812], ["O", 0.1899, 0.0337, 0.836], ["Dy", 0.6897, 0.5155, 0.675], ["O", 0.9802, 0.9956, 0.639], ["O", 0.8199, 0.1709, 0.963], ["O", 0.589, 0.2768, 0.7053], ["Dy", 0.6468, 0.1611, 0.6711], ["O", 0.9198, 0.1561, 0.865], ["O", 0.1587, 0.341, 0.964], ["O", 0.4968, 0.9909, 0.6423], ["O", 0.1742, 0.3249, 0.6405], ["O", 0.8221, 0.9291, 0.7993], ["O", 0.7373, 0.8518, 0.8558], ["O", 0.3277, 0.1605, 0.9643], ["Dy", 0.5195, 0.7513, 0.6717], ["O", 0.258, 0.7905, 0.8851], ["Dy", 0.8639, 0.8193, 0.934], ["O", 0.4009, 0.7285, 0.8328], ["Dy", 0.684, 0.5993, 0.8751], ["O", 0.8276, 0.6403, 0.9642], ["O", 0.6579, 0.3158, 0.9628], ["Dy", 0.044, 0.6596, 0.8648], ["O", 0.4761, 0.4024, 0.7447], ["O", 0.6537, 0.3536, 0.7838], ["O", 0.6136, 0.0345, 0.8706], ["O", 0.4897, 0.4882, 0.6438], ["O", 0.0235, 0.5125, 0.6433], ["Al", 0.1677, 0.5001, 0.9489], ["Dy", 0.3462, 0.2573, 0.8534], ["O", 0.3901, 0.7857, 0.7058], ["Dy", 0.3509, 0.8691, 0.9307], ["O", 0.1306, 0.8489, 0.6995], ["Dy", 0.4611, 0.9258, 0.7489], ["O", 0.2138, 0.4351, 0.772], ["O", 0.4927, 0.1107, 0.9174], ["O", 0.3713, 0.0849, 0.7471], ["O", 0.3119, 0.2301, 0.6944], ["O", 0.6997, 0.1249, 0.7582], ["O", 0.3238, 0.6526, 0.9646], ["Al", 0.6142, 0.2024, 0.8864], ["O", 0.0009, 0.0155, 0.9617], ["Dy", 0.9711, 0.0102, 0.8368], ["Dy", 0.228, 0.9668, 0.7891], ["O", 0.4425, 0.7265, 0.9153], ["O", 0.2791, 0.4588, 0.6888], ["O", 0.0929, 0.2526, 0.8227]]}, "definitions": "The barrier for holes is the channel's valence edge less the insulator's, and that for electrons is the insulator's conduction edge less the channel's. By our own rule, the glass's valence edge passes over one filled level for every 20 anions, which in oxides usually puts it 0.2 to 0.7 eV under the highest, and with nitrogen can put it further. Its conduction edge passes over up to as many empty levels that are spread over fewer than ten atoms.", "run_times": ["r²SCAN and HSE06 on the channel's crystal in our DFT code (8 atoms): 8 s on 16 vCPUs (Intel Xeon).", "melt, quench and vibrations of the glass with PET-MAD, 6 runs (100 atoms): 2,122 to 2,897 s each on 4 vCPUs (AMD EPYC).", "r²SCAN relaxation of the glass in our DFT code, 6 runs (100 atoms): 100 to 454 s each on 16 vCPUs (AMD EPYC, Intel Xeon).", "levels of the glass in our DFT code, once with HSE06 and twice with dielectric-dependent PBE0, 6 runs (100 atoms): 165 to 415 s each on 16 vCPUs (AMD EPYC, Intel Xeon).", "melt and quench of the insulator on the channel with PET-MAD, 10 runs (280 atoms): 1,299 to 1,603 s each on 16 vCPUs (AMD EPYC).", "r²SCAN relaxation of the stack in our DFT code, 10 runs (376 atoms): 201 to 516 s each on 16 vCPUs (AMD EPYC, Intel Xeon)."]}